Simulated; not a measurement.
{"formula": "Au6GaBi", "space_group": "P4/mmm", "property": "Bader charges", "method": {"name": "r²SCAN, with Bader's analysis of the density", "program": "our DFT code", "known_error": "In our tests on over 100 crystals, our DFT code's and VASP's mean charges of an element differed by 0.01 e in the median, and by about 0.3 e at most, in perchlorates, where our DFT code's match a calculation with all the electrons."}, "notes": ["Sites are numbered by element in the order of the structure's list, and are given only where an element's atoms differ by 0.05 e or more.", "A Bader charge is not an oxidation state: in a salt it's usually smaller, and in an alloy it also counts how the atoms share the space.", "Our own script averages the atoms' charges, and gives any maximum of the density on a bond between two like atoms of a non-metal or metalloid to those atoms.", "Electrons between the atoms, as in an electride, count as an atom's unless the density has a maximum there.", "The values leave out spin–orbit coupling."], "values": {"mean_charges_e": {"Au": -0.26, "Ga": 0.85, "Bi": 0.69}, "charges_of_unlike_sites_e": {"Au1": -0.31, "Au2": -0.23}, "mean_basin_volumes_Å3": {"Au": 20.9, "Ga": 12.2, "Bi": 24.5}}, "structure": {"cell": {"a": 3.939, "c": 10.456}, "sites": [["Au", "2g", 0, 0, 0.3688], ["Au", "4i", 0, 0.5, 0.1699], ["Ga", "1c", 0.5, 0.5, 0], ["Bi", "1d", 0.5, 0.5, 0.5]], "relaxed_in": "r²SCAN", "starting_structure": "a calculated one from the Alexandria database"}, "ground_state": {"method": "r²SCAN", "program": "our DFT code", "energy_above_hull_meV_per_atom": 46, "magnetic_order": "none"}, "run_times": {"this_property": ["Our DFT code, r²SCAN single point with Bader charges (8 atoms, 588 k-points): 23 s on 4 vCPUs (AMD EPYC)."]}}